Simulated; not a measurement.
{"formula": "BaGaAlTe4", "space_group": "P4/nbm", "property": "point defect", "of": {"defect": "Mg on Ga's site"}, "method": {"name": "HSE06 supercell at one k-point, with the atoms held where r²SCAN+rVV10 left them after a search in PBEsol, and corrected for its size", "program": "VASP 6.6.1, with our DFT code for the band gap and the permittivities, our DFT code for the step to the valence-band top, and pydefect 0.10.1 for the correction", "known_error": "Only two deep acceptors' levels were checked, which were 0.06 and 0.13 eV deeper than measured; it binds localised holes less deeply than our study in r²SCAN, by up to 2 eV in the widest gaps. Any check of this hybrid's levels against measurement, here or in the notes, used r²SCAN's step from the supercell's highest filled level to the valence-band top. None was repeated with the hybrid's own step, which is used here. That step is calculated in our DFT code, and is taken to be the same in VASP."}, "notes": ["Charges from +1 to −1 were calculated, in a supercell of 56 atoms whose images lie 13.4 Å apart. There, at one mean-value k-point, away from Γ, VASP relaxed nine defect structures with PBEsol, and then, with r²SCAN+rVV10, the best at each charge that the defect held. A relaxation stops, often at its first step in the second functional, once it is predicted to gain under 4 meV more in the first or 8 meV in the second, and that gain is counted. One that runs out of steps may have up to 50 meV left. The size correction (after Kumagai and Oba) uses a static permittivity of 9.3 to 11.8 by axis.", "Only the nearest neighbours are listed, so longer bonds may be left out.", "The remaining notes are on the crystal's structure and ground state.", "The gap in r²SCAN+rVV10 is typically 20 to 30% too narrow, by our tests.", "With spin–orbit coupling a gap in r²SCAN+rVV10 is usually too narrow, so it needn't be nearer the real one than the gap without."], "caution": "Some of these results are doubtful; see the notes after them.", "structure": {"origin_choice": 2, "cell": {"a": 8.511, "c": 6.724}, "sites": [["Ba", "2a", 0.25, 0.25, 0], ["Ga", "2c", 0.75, 0.25, 0], ["Al", "2d", 0.75, 0.25, 0.5], ["Te", "8m", 0.0812, 0.9188, 0.2525]], "relaxed_in": "r²SCAN+rVV10", "starting_structure": "a calculated one, made by putting other elements into a structure from the Materials Project or the Crystallography Open Database and relaxing it with the learned potential PET-OMat"}, "values": {"host_band_gap_eV": 1.67, "stable_charges": [0, -1], "further_charges_may_be_stable": true, "transition_levels": [{"charges": "0/-1", "above_valence_band_eV": null, "below_conduction_band_eV": null}]}, "ground_state": {"method": "r²SCAN+rVV10", "program": "our DFT code", "energy_above_hull_meV_per_atom": 0, "magnetic_order": "none"}, "notes_on_the_results": {"notes": ["VASP then ran HSE06 on three of the defect's structures and on the perfect cell, with the atoms held. Those are the states that were stable in r²SCAN or might become so, and the hybrid hasn't tested any other charge. The valence-band top is the perfect cell's highest level, moved by HSE06's own step from its k-point to the true top, and the gap of 1.7 eV is HSE06's by our DFT code. These values leave out spin–orbit coupling, which narrows the ground state's gap by 0.25 eV. The step from the perfect cell's highest filled level to the valence-band top is 0.20 eV, by two HSE06 runs in our DFT code on r²SCAN+rVV10's structures: the perfect supercell at its one k-point, and the crystal's own cell on a k-mesh. Having only one k-point shifts that level, usually downwards through the exact exchange, and counting the step from it cancels that error.", "As the Fermi level rises through the gap, the defect's charge goes from 0 to −1. (0/−1) isn't settled: at a charge of 0, the study in r²SCAN, with self-interaction taken out, traps its hole, and the hybrid binds it less than that study does, and by under 0.6 eV if at all, on a structure from that study. It isn't known whether the defect can turn positive.", "Counting from the valence-band top, the study from r²SCAN+rVV10's energies, in the same gap, has (0/−1) at 0.38 eV. That study's energy at a charge of 0 isn't plain r²SCAN's, whose self-interaction tends to spread a carrier. The trapped hole's energy is taken from its orbital, as calculated in the same structure without that carrier.", "At a charge of −1, it has 4 Te at 2.79 Å and 2 Al at 3.30 Å, where Ga had 4 Te at 2.65 Å and 2 Al at 3.36 Å.", "With self-interaction taken out, the study in r²SCAN traps a hole 0.38 eV from the valence-band top, at a charge of 0. Methods can differ by half an eV or more on such a carrier, even on one structure.", "These further numbers aren't settled. A state at a charge of 0 isn't counted, since a carrier is bound less than in r²SCAN with its self-interaction taken out. If it is counted, then by HSE06's own states, at 0 and −1, (0/−1) lies 0.15 eV above the valence-band top.", "No starting structure put a second hole into the first one's distortion, so a state with two may lie lower than any here, which would deepen its level or add one."]}, "run_times": {"this_property": ["Our DFT code, r²SCAN single point, 2 runs (14 atoms): 13 s (24 k-points) and 21 s (72 k-points) on 4 vCPUs (AMD EPYC).", "Our DFT code, r²SCAN single point with band energies (14 atoms, 24 k-points, bands at 34 k-points): 16 s on 16 vCPUs (AMD EPYC).", "Our DFT code, r²SCAN single point with band energies, 2 runs (14 atoms, 24 k-points): 19 s (bands at 11 k-points) and 19 s (bands at 8 k-points) on 4 vCPUs (AMD EPYC).", "Our DFT code, HSE06 single point with band energies (14 atoms, 36 k-points, bands at 1 k-point): 3.0 min on 16 vCPUs (AMD EPYC).", "Our DFT code, r²SCAN single point with band energies (14 atoms, 54 k-points, bands at 4 k-points): 16 s on 4 vCPUs (AMD EPYC).", "Our DFT code, r²SCAN DFPT Γ-point phonons, permittivity and Born charges with their ground state (14 atoms, 54 k-points, further k-points of its own for the field's response): 78 s on 16 vCPUs (AMD EPYC).", "pydefect, finite-size charge corrections, 15 runs: 2 to 3 s each on 4 vCPUs, summing to 34 s.", "Our DFT code, HSE06 single point of the perfect supercell for the step to the valence-band top (56 atoms, 1 k-point): 42 s on 16 vCPUs (Intel Xeon).", "Our DFT code, HSE06 single point with band edges for the step to the valence-band top (14 atoms, 36 k-points): 47 s on 16 vCPUs (Intel Xeon).", "Its runs, timed or not, include those on the perfect crystal, and the semilocal search for the defect's structures."]}}